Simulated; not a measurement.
{"material": "AlN with In on 16.7% of the cation sites, as a (0001) film at -3% biaxial strain", "series": ["AlN with 8 X on cation sites, in a cell of 48 formula units, as a film at -3% strain: the element X changes", "AlN with n In on cation sites, in a cell of 48 formula units, as a film at -3% strain: the number n changes", "AlN with 8 In on cation sites, in a cell of 48 formula units, as a film: the strain changes"], "method": "Plane-wave PAW DFT in our DFT code, with static nuclei, in a neutral periodic cell of 48 formula units, Al40In8N48. Structures were searched with the learned potential PET-MAD, which also proposed the steps, and relaxed on r²SCAN+rVV10's forces at the k-point (¼, ¼, ¼). Values in r²SCAN, PBEsol and LDA are each relaxed again in that functional, on its own lattice, and HSE06's are single points on the r²SCAN+rVV10 structures. Energies, gaps and charges are taken on four k-points that include Γ, after a search for lower electronic states, which also tries spin in the main method, and in the others if the gap is narrow. A gap is between the last filled and the first empty level there, a defect's included. The smooth cutoff is centred at 570 eV, or 510 eV in HSE06. The film is a bulk cell with no surfaces, whose plane is held at this strain from the same composition's stress-free wurtzite phase (positive is tensile). Its height is free. The cations are in one fixed quasi-random arrangement. Coordinations are Hoppe's effective ones, with their weighted bond lengths. The dopants' and vacancies' sites aren't searched again in the reversed state, so it can differ in energy. Uniform reversal is a climbing elastic band on which the columns of atoms along c are held in step. The atoms are otherwise free. A barrier is its top over the starting state. That top wasn't tested for a second unstable direction, so a lower way may lie beside it. The polarisation is half the charge that a reversal moves along c, by Berry phases. Those phases, and the images' and the reversed state's energies, are at (¼, ¼, ¼). The steepest slope is the field along c at which the band's own path would run downhill throughout. Nothing is relaxed in a field, so it only estimates the intrinsic coercive field. Real films switch by nuclei and moving walls, at lower fields. The free path holds no atoms, and its barrier depends on the cell's size. It was searched with PET-MAD, on which its way between the saddles rests. The other methods have only the saddle that is highest in the main one.", "known_errors": ["The checks against measurements give mean differences, for r²SCAN+rVV10 unless another method is named. Our marks were set beforehand. A value's is in brackets, and changes between compositions or stresses have to be within 50% of their size, with 80% going the right way.", "The polarisation, against the remanent one of AlScN, AlBN, AlYN, AlGdN, GaScN and ZnMgO films: 7% off on 15 values (mark 10%); the changes are 37% off; 6 of 6 go the right way. This met our marks.", "The steepest slope of a uniform reversal's energy against its polarisation, in stress-free cells, against alloy films' coercive fields: 4.0 times as large on 9 values (mark 50%). This missed our marks. In clamped AlScN it's 6 times. Films switch by nuclei and moving walls.", "That slope's relative changes, against those of coercive fields: the changes are 39% off; 12 of 14 go the right way. This met our marks.", "Barriers have no measured values. Other dopants weren't checked, nor the effects of vacancies.", "VASP's r²SCAN+rVV10 differs by 1% on 6 barriers (of 228 meV per formula unit on average).", "In undoped crystals, on 24 barriers (of 409 meV per formula unit on average), the differences from the RPA are 3% for r²SCAN+rVV10, 4% for r²SCAN, 8% for PBEsol, 4% for LDA and 2% for HSE06.", "The free path is searched twice, the second time harder, and the lower sound one is kept. ", "Our DFT code warns that the Berry phases' mesh is coarse, but 2×2×4 k-points changed 7 polarisations by 0.2% at most.", "Another quasi-random arrangement of the dopants changed 12 uniform barriers by 4% on average, and 19 meV per formula unit at most."], "starting_state": {"r²SCAN+rVV10": {"a_A": 3.077, "c_A": 5.188, "c_over_a": 1.686, "mean_u": 0.372, "least_and_most_buckling_of_a_column_A": [0.47, 0.75], "volume_per_cation_site_A3": 21.27, "by_element": {"Al": {"coordination": 4.0, "bond_A": 1.872, "bader_charge_e": 2.5}, "In": {"coordination": 4.0, "bond_A": 2.087, "bader_charge_e": 1.55}, "N": {"coordination": 3.8, "bond_A": 1.889, "bader_charge_e": -2.34}}, "mean_stress_in_the_plane_GPa": -14.7}, "gap_eV": {"r²SCAN+rVV10": 3.47, "HSE06": 4.28}}, "uniform_reversal": {"by the layered hexagonal structure": {"motion": "Each buckled layer flattens, and buckles the other way.", "barrier_meV_per_formula_unit": {"r²SCAN+rVV10": 723.4, "r²SCAN": 706.1, "PBEsol": 690.0, "LDA": 716.9, "HSE06": 710.7}, "polarisation_uC_per_cm2": {"r²SCAN+rVV10": 144.9, "r²SCAN": 144.3, "PBEsol": 144.5, "LDA": 147.2}, "reversed_state's_energy_meV_per_formula_unit": {"r²SCAN+rVV10": 0.5, "r²SCAN": 0.5, "PBEsol": 0.3, "LDA": 0.4}, "no_field": "In r²SCAN+rVV10, r²SCAN, PBEsol and LDA the band takes another way, or is too irregular for one.", "r²SCAN+rVV10": {"anions'_mean_travel_against_the_cations_A": 1.328, "effective_charge_of_an_anion_over_that_travel_e": -2.9, "images": {"charge_switched_uC_per_cm2": [0.0, 0.1, 1.5, 10.7, 35.8, 86.4, 144.4, 202.5, 252.0, 277.8, 288.2, 289.8, 289.8], "energy_meV_per_formula_unit": [0.0, 1.7, 23.6, 107.9, 326.7, 641.9, 723.6, 642.4, 337.4, 114.4, 24.4, 2.0, 0.5], "largest_force_left_eV_per_A": 0.08}}, "top": {"r²SCAN+rVV10": {"a_A": 3.077, "c_A": 5.449, "c_over_a": 1.771, "mean_u": 0.4988, "least_and_most_buckling_of_a_column_A": [0.0, 0.01], "volume_per_cation_site_A3": 22.34, "by_element": {"Al": {"coordination": 3.4, "bond_A": 1.802, "bader_charge_e": 2.5}, "In": {"coordination": 3.3, "bond_A": 2.027, "bader_charge_e": 1.58}, "N": {"coordination": 3.2, "bond_A": 1.82, "bader_charge_e": -2.34}}, "mean_stress_in_the_plane_GPa": -27.1}, "gap_eV": {"r²SCAN+rVV10": 2.38, "HSE06": 3.13}}}}, "lowest_free_path_found": {"search": "PET-MAD relaxed 10 paths, towards 1 reversed state. The one that was kept, by its r²SCAN+rVV10 top, began as the route by the layered hexagonal structure, taken by single columns. It has 22 high summits in PET-MAD, of which r²SCAN+rVV10 refined 1.", "barrier_meV_per_formula_unit": {"r²SCAN+rVV10": 110.4, "r²SCAN": 103.5, "PBEsol": 109.1, "LDA": 114.5, "HSE06": 103.3}, "r²SCAN+rVV10": {"barrier_eV_per_cell": 5.3, "barrier_over_the_lowest_uniform_one": 0.15, "columns_at_the_top": {"under a fifth of the way": 9, "on their way": 1, "over four fifths of the way": 14}}, "top": {"r²SCAN+rVV10": {"a_A": 3.077, "c_A": 5.351, "c_over_a": 1.739, "mean_u": 0.5276, "least_and_most_buckling_of_a_column_A": [-0.81, 0.81], "volume_per_cation_site_A3": 21.93, "by_element": {"Al": {"coordination": 3.9, "bond_A": 1.864, "bader_charge_e": 2.5}, "In": {"coordination": 3.9, "bond_A": 2.084, "bader_charge_e": 1.57}, "N": {"coordination": 3.7, "bond_A": 1.881, "bader_charge_e": -2.35}}, "mean_stress_in_the_plane_GPa": -14.6}, "gap_eV": {"r²SCAN+rVV10": 2.93, "HSE06": 3.72}}}, "changes": {"from": "AlN with In on 16.7% of the cation sites, as a (0001) film at 0% biaxial strain", "the barrier to uniform reversal by the layered hexagonal structure, in meV per formula unit": {"r²SCAN+rVV10": 214.5, "r²SCAN": 196.3, "PBEsol": 216.0, "LDA": 227.3, "HSE06": 207.0, "methods_agree_on_the_sign": "yes"}, "the barrier on the lowest free path found, in meV per formula unit": {"r²SCAN+rVV10": 7.4, "r²SCAN": 4.7, "PBEsol": 9.6, "LDA": 10.5, "HSE06": 4.4, "methods_agree_on_the_sign": "yes"}, "the polarisation that reverses by the layered hexagonal structure, in μC/cm²": {"r²SCAN+rVV10": 14.5, "r²SCAN": 14.2, "PBEsol": 14.6, "LDA": 15.1, "methods_agree_on_the_sign": "yes"}}, "r²SCAN+rVV10_structure_at_the_top_by_the_layered_hexagonal_structure": {"cell_A": [[9.231, 0.0, 0.0], [0.0, 10.659, 0.0], [0.0, 0.0, 10.897]], "fractional_positions": {"Al": "0.9928 0.0055 0.9197; 0.1682 0.2367 0.9206; 0.0159 0.1707 0.2704; 0.1686 0.4031 0.1459; 0.9957 0.9915 0.5350; 0.1620 0.2658 0.5299; 0.9930 0.1679 0.7041; 0.1614 0.4160 0.7626; 0.0008 0.4975 0.9545; 0.1738 0.7559 0.9475; 0.0009 0.6827 0.1362; 0.1669 0.9352 0.1783; 0.9918 0.5023 0.4730; 0.1507 0.7454 0.4441; 0.9930 0.6642 0.7691; 0.1684 0.9172 0.7470; 0.3382 0.0015 0.9493; 0.5142 0.2400 0.9219; 0.3355 0.1714 0.2244; 0.5096 0.3920 0.1613; 0.5061 0.2656 0.5278; 0.3369 0.1611 0.7198; 0.3401 0.4988 0.9797; 0.4932 0.7447 0.9652; 0.4985 0.9309 0.2821; 0.4998 0.7442 0.4527; 0.4981 0.9125 0.6678; 0.8387 0.2439 0.9831; 0.6654 0.1788 0.2967; 0.6764 0.9975 0.4662; 0.8396 0.2575 0.5057; 0.6724 0.1548 0.6897; 0.8332 0.4111 0.7543; 0.6739 0.5006 0.9709; 0.8193 0.7551 0.9340; 0.8498 0.9271 0.2395; 0.6733 0.5013 0.4654; 0.8351 0.7457 0.4958; 0.6618 0.6679 0.7143; 0.8197 0.9149 0.7184", "In": "0.3089 0.0138 0.4798; 0.4959 0.4339 0.7514; 0.3227 0.6754 0.2145; 0.3263 0.4674 0.3885; 0.3081 0.6636 0.6626; 0.6645 0.9957 0.0256; 0.8548 0.4155 0.2164; 0.6771 0.6706 0.2150", "N": "0.0099 0.0117 0.2303; 0.1694 0.2521 0.2132; 0.0070 0.1607 0.5166; 0.1346 0.4030 0.4475; 0.9953 0.9995 0.7232; 0.1607 0.2484 0.7360; 0.0014 0.1658 0.9567; 0.1750 0.4057 0.9600; 0.0263 0.5164 0.1589; 0.1637 0.7743 0.1347; 0.9901 0.6629 0.4508; 0.1421 0.8991 0.4906; 0.9984 0.4981 0.7674; 0.1516 0.7534 0.7557; 0.9913 0.6714 0.9534; 0.1662 0.9294 0.9334; 0.3337 0.0050 0.2287; 0.5062 0.2412 0.2277; 0.3335 0.1946 0.5258; 0.5215 0.4093 0.4478; 0.3313 0.9921 0.6995; 0.5123 0.2431 0.7206; 0.3424 0.1634 0.9173; 0.5014 0.4061 0.9633; 0.3409 0.4824 0.1804; 0.5015 0.7670 0.2644; 0.3196 0.6656 0.4371; 0.5036 0.9191 0.4650; 0.3065 0.4787 0.6874; 0.5084 0.7447 0.6522; 0.3351 0.6574 0.9400; 0.4817 0.9049 0.9834; 0.6794 0.0055 0.2751; 0.8445 0.2444 0.2916; 0.6656 0.1674 0.4903; 0.8310 0.4259 0.5152; 0.6528 0.9951 0.7155; 0.8282 0.2526 0.6958; 0.6675 0.1800 0.9950; 0.8377 0.4062 0.9545; 0.6646 0.4889 0.1614; 0.8567 0.7711 0.1956; 0.6747 0.6652 0.4513; 0.8277 0.9107 0.5218; 0.6848 0.5159 0.7734; 0.8289 0.7464 0.7328; 0.6617 0.6714 0.9768; 0.8341 0.9184 0.9349"}}, "run_times": ["one route's r²SCAN+rVV10 relaxations and elastic bands in our DFT code, with starts and steps from PET-MAD (96 atoms): 1,474 s on 8 vCPUs (AMD EPYC).", "a search for paths with PET-MAD, and its r²SCAN+rVV10 saddles in our DFT code, 2 runs (96 atoms): 2,117 to 4,931 s each on 16 vCPUs (AMD EPYC, Intel Xeon).", "r²SCAN+rVV10 single points in our DFT code, with a search for lower electronic states and Bader charges (96 atoms): 711 s on 8 vCPUs (Intel Xeon).", "the phases, bands and saddle relaxed again in r²SCAN, in our DFT code, with steps from PET-MAD (96 atoms): 570 s on 8 vCPUs (Intel Xeon).", "r²SCAN single points in our DFT code, with a search for lower electronic states (96 atoms): 63 s on 8 vCPUs (Intel Xeon).", "the phases, bands and saddle relaxed again in PBEsol, in our DFT code, with steps from PET-MAD (96 atoms): 956 s on 8 vCPUs (Intel Xeon).", "PBEsol single points in our DFT code, with a search for lower electronic states (96 atoms): 123 s on 8 vCPUs (Intel Xeon).", "the phases, bands and saddle relaxed again in LDA, in our DFT code, with steps from PET-MAD (96 atoms): 428 s on 8 vCPUs (AMD EPYC).", "LDA single points in our DFT code, with a search for lower electronic states (96 atoms): 53 s on 8 vCPUs (Intel Xeon).", "HSE06 single points in our DFT code, with a search for lower electronic states (96 atoms): 810 s on 16 vCPUs (AMD EPYC).", "r²SCAN+rVV10 single points in our DFT code, with a search for lower electronic states and Berry phases (96 atoms): 252 s on 8 vCPUs (Intel Xeon).", "r²SCAN single points in our DFT code, with a search for lower electronic states and Berry phases (96 atoms): 519 s on 8 vCPUs (Intel Xeon).", "PBEsol single points in our DFT code, with a search for lower electronic states and Berry phases (96 atoms): 116 s on 8 vCPUs (Intel Xeon).", "LDA single points in our DFT code, with a search for lower electronic states and Berry phases (96 atoms): 154 s on 8 vCPUs (Intel Xeon)."]}